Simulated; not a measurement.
{"formula": "AlF3", "space_group": "Im-3", "property": "orbital make-up of the electronic states", "method": {"name": "r²SCAN, with Löwdin's projections of the states", "program": "our DFT code", "known_error": "In our tests on 61 crystals, our DFT code and VASP agreed within 0.05 eV on a centre and 1 point on a share nine times in ten, but another choice of orbitals often changes a share by 10 to 60% of itself, and typically moves a centre by 0.1 eV, or by 0.3 for an early metal's d and 0.7 for a metal's p."}, "notes": ["Our DFT code projects the states on free atoms' orbitals, made orthogonal by Löwdin's method, and our own script averages over energy, so counts and shares are approximate.", "A shell's centre is the mean energy of the middle 80% of its filled states, over all its element's atoms, and its marks are the means around their 10% and 90% points. Its count includes its share of the bonds, so a formally empty shell has one too.", "What a shell has below the lowest energy that is counted, as in the 2s bands of N, O and F, is left out, so its count can be short.", "Energies are from the valence-band top, and states are counted down to −12 eV. A shell may have gaps between its marks, so its centre is a mean and needn't be a level. Weight in a distant band can pull a mark far out, and the centre too.", "The shares of the highest filled and the lowest empty state are means over any states that are degenerate with them. Those within 0.3 eV can differ, since a flatter band nearby can outweigh that state.", "The remaining notes are on the crystal's structure and ground state.", "The gap of a halide in r²SCAN is typically 25 to 35% too narrow, by our tests."], "caution": "Some of these results are doubtful; see the notes after them.", "structure": {"cell": {"a": 7.064}, "sites": [["Al", "8c", 0.25, 0.25, 0.25], ["F", "24g", 0, 0.2125, 0.2829]], "relaxed_in": "r²SCAN", "starting_structure": "a calculated one from the Open Quantum Materials Database"}, "values": {"filled_shells": {"Al 3p": {"electrons_per_atom": 0.5, "centre_eV": -3.55, "lower_mark_eV": -4.8, "upper_mark_eV": -1.8}, "F 2p": {"electrons_per_atom": 5.7, "centre_eV": -1.93, "lower_mark_eV": -4.5, "upper_mark_eV": -0.4}}, "shares_within_0.3_eV_of_the_valence_band_top_percent": {"F 2p": 100}, "shares_within_0.3_eV_of_the_conduction_band_bottom_percent": {"Al 3p": 8, "F 2p": 1, "the rest": 91}, "shares_of_the_highest_filled_state_percent": {"F 2p": 100}, "shares_of_the_lowest_empty_state_percent": {"F 2p": 1, "the rest": 99}}, "ground_state": {"method": "r²SCAN", "program": "our DFT code", "energy_above_hull_meV_per_atom": 0, "magnetic_order": "none"}, "notes_on_the_results": {"notes": ["The rest of the states lies in shells that aren't named, such as most elements' outer s, or in no orbital, as between the atoms. At the conduction-band bottom it is so large that the named shells are a poor description."]}, "run_times": {"this_property": ["Our DFT code, r²SCAN single point with density of states (16 atoms, 5×5×5 k-mesh, 11×11×11 k-mesh for the density of states): 10 s on 16 vCPUs (AMD EPYC)."]}}